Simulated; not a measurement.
{"formula": "La3BeAlS7", "space_group": "P6_3", "property": "spontaneous polarisation and its reversal", "method": {"name": "r²SCAN, by the Berry phase along a path from a relaxed non-polar structure, at 0 K", "program": "The DFT code, with our own scripts for that structure, the path, the branch and the barrier", "known_error": "The error of these figures isn't known, since our tests against measurement counted no such run."}, "notes": ["Of four far references that were found, DFT was given only the two that a learned potential, PET-OMat, chose after relaxing each itself. No value here is the potential's.", "References were sought only in the crystal's primitive cell. An antipolar order that needs a larger cell wasn't tried, and could lie far lower, even below the crystal.", "The search can miss a real ferroelectric, as in our tests it did NaNO₂, which reverses by turning its groups.", "The remaining notes are on the crystal's structure and ground state.", "The gap in r²SCAN is typically 20 to 30% too narrow, by our tests."], "caution": "Some of these results are doubtful; see the notes after them.", "values": {"spontaneous_polarisation_μC_per_cm2": null, "switching_barrier_upper_bound_meV_per_atom": null, "polar_well_depth_upper_bound_meV_per_atom": null, "ideal_switching_field_upper_bound_MV_per_cm": null}, "structure": {"cell": {"a": 10.198, "c": 5.989}, "sites": [["La", "6c", 0.1411, 0.3916, 0], ["Be", "2b", "1/3", "2/3", 0.4126], ["Al", "2a", 0, 0, 0.2956], ["S", "2b", "1/3", "2/3", 0.7633], ["S", "6c", 0.0785, 0.2153, 0.5527], ["S", "6c", 0.1125, 0.5925, 0.2845]], "relaxed_in": "r²SCAN", "starting_structure": "a calculated one from the Materials Project"}, "ground_state": {"method": "r²SCAN", "program": "dft", "energy_above_hull_meV_per_atom": 66, "magnetic_order": "none"}, "notes_on_the_results": {"notes": ["This run failed a check, so its figures are only in these notes, as calculated, and aren't given as values. The route that was found is so long and so high that it says little of the crystal's own polarisation.", "The polarisation came out as 18.7 μC/cm², along −c. The polarisation is the change from the reference, a non-polar structure halfway to the reversed crystal, on the one branch that the Berry phase follows over 10 points of a path from there to the crystal, which are interpolated and not relaxed. It is the charge that this route carries, and one that moves other atoms, or turns whole molecules, can give another size or the opposite sign.", "Relaxed with its symmetry held, the reference has space group P-1, and came out 159 meV per atom above the crystal.", "With its own axes and origin, it has a = 6.237 Å, b = 9.903 Å, c = 10.033 Å, alpha = 116.57°, beta = 91.8° and gamma = 91.77°, with La at 2i (0.1598, 0.2239, 0.8013), La at 2i (0.2066, 0.1944, 0.3889), La at 2i (0.2838, 0.6171, 0.8437), Be at 2i (0.3284, 0.6218, 0.4117), Al at 1a (0, 0, 0), Al at 1d (0.5, 0, 0), S at 1b (0, 0, 0.5), S at 1c (0, 0.5, 0), S at 1e (0.5, 0.5, 0), S at 1h (0.5, 0.5, 0.5), S at 2i (0.0138, 0.591, 0.3752), S at 2i (0.234, 0.8958, 0.7885), S at 2i (0.2401, 0.8945, 0.1184), S at 2i (0.2748, 0.2143, 0.0974) and S at 2i (0.495, 0.2274, 0.6175).", "From the reference to the crystal, the crystal's sites move along the polarisation by La +0.24, Be +0.76, Al −0.04, S1 +0.13, S2 −0.08 and S3 +0.04 Å, measured from the mean of the S atoms. The largest shift in any direction is 1.87 Å, of Be.", "Barrier to reversal: at most 225 meV per atom, at 50% of the way from the crystal to the reference. The points between the two are interpolated and not relaxed, so the hump may be far smaller or absent on a better path, and another route could be easier. Without the hump, the barrier would be the reference's own height.", "Ideal switching field: at most 202 MV/cm, from the path's steepest slope of the energy against the polarisation, with the whole crystal turning over at once. Real crystals switch at far lower fields, by moving the walls between domains, if they don't break down first.", "The path has a gap at every point that was calculated, and the reference's is 0.29 eV.", "Another reference, in space group P6_3/m, lies 245 meV per atom above the crystal. Its unrelaxed path's barrier is 245 meV per atom. By that route the polarisation would be 25.8 μC/cm² along +c, since other atoms end in other places, and so more or less charge is carried across the crystal.", "The search found only far references, which take a large shear, or a shift of over 1.2 Å for some atom or 0.56 Å as a root mean square. A real crystal may well not switch by so long a route.", "The remaining notes are on the crystal's structure and ground state.", "The crystal lies 66 meV per atom above another structure of this formula, one from the Materials Project in space group P6_3 too but with its atoms arranged differently."]}, "run_times": {"this_property": ["The learned potential PET-OMat, screening of polarisation-switching paths (24 atoms, 4 paths): 21 s on 4 vCPUs (AMD EPYC).", "r²SCAN relaxation, 4 runs (24 atoms): from 11 s (54 k-points, 2 steps) to 29 s (24 k-points, 11 steps) on 16 vCPUs, summing to 75 s.", "r²SCAN single point, 2 runs (24 atoms): 8 s (112 k-points) and 18 s (80 k-points) on 16 vCPUs (AMD EPYC).", "r²SCAN single point with band energies, 3 runs (24 atoms): from 14 s (45 k-points, bands at 15 k-points) to 27 s (45 k-points, bands at 154 k-points) on 16 vCPUs (AMD EPYC), summing to 61 s.", "r²SCAN single point with band energies (24 atoms, 54 k-points, bands at 3 k-points): 17 s on 4 vCPUs (AMD EPYC).", "r²SCAN single point with Berry-phase polarisation, 20 runs (24 atoms, 96 k-points): 8 to 38 s each on 16 vCPUs, summing to 6.3 min.", "Together these used 2.5 vCPU-hours."]}}